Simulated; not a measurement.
{"formula": "La2MgPtO6", "space_group": "P2_1/c", "property": "orbital make-up of the electronic states", "method": {"name": "r²SCAN, with Löwdin's projections of the states", "program": "our DFT code", "known_error": "In our tests on 61 crystals, our DFT code and VASP agreed within 0.05 eV on a centre and 1 point on a share nine times in ten, but another choice of orbitals often changes a share by 10 to 60% of itself, and typically moves a centre by 0.1 eV, or by 0.3 for an early metal's d and 0.7 for a metal's p."}, "notes": ["Our DFT code projects the states on free atoms' orbitals, made orthogonal by Löwdin's method, and our own script averages over energy, so counts and shares are approximate.", "A shell's centre is the mean energy of the middle 80% of its filled states, over all its element's atoms, and its marks are the means around their 10% and 90% points. Its count includes its share of the bonds, so a formally empty shell has one too.", "What a shell has below the lowest energy that is counted, as in the 2s bands of N, O and F, is left out, so its count can be short.", "Energies are from the valence-band top, and states are counted down to −12 eV. A shell may have gaps between its marks, so its centre is a mean and needn't be a level. Weight in a distant band can pull a mark far out, and the centre too.", "The shares of the highest filled and the lowest empty state are means over any states that are degenerate with them. Those within 0.3 eV can differ, since a flatter band nearby can outweigh that state.", "The rest of the states lies in shells that aren't named, such as most elements' outer s, or in no orbital, as between the atoms. Most metals' empty p shells aren't projected on, so their neighbours' counts and shares take in part of that weight.", "The d shell of La is wide enough to take in part of the neighbours' states, so its weight in the filled states can be too high.", "The f shell of La is empty in the free atom, so its count is mixed in from other states, and its weight in the filled states depends much on the projection.", "r²SCAN puts the empty f levels of La too low, so their share of the lowest empty states can be too high.", "These states are calculated without spin–orbit coupling, which would split Pt 5d.", "The remaining notes are on the crystal's structure and ground state.", "In our tests on compounds of Rh, Ir, Pd, Pt or Au with oxygen or a halogen, the gap in r²SCAN was typically 30 to 50% narrower than HSE06's, which may itself be too wide."], "structure": {"cell": {"a": 5.589, "b": 5.642, "c": 9.692, "beta": 125.23}, "sites": [["La", "4e", 0.2589, 0.0414, 0.7498], ["Mg", "2a", 0, 0, 0], ["Pt", "2d", 0.5, 0, 0.5], ["O", "4e", 0.1695, 0.0188, 0.2519], ["O", "4e", 0.2567, 0.7087, 0.0442], ["O", "4e", 0.3372, 0.2129, 0.0445]], "relaxed_in": "r²SCAN", "starting_structure": "a calculated one from the Open Quantum Materials Database"}, "values": {"filled_shells": {"La 5d": {"electrons_per_atom": 1.1, "centre_eV": -3.36, "lower_mark_eV": -5.6, "upper_mark_eV": -1.1}, "La 4f": {"electrons_per_atom": 0.2, "centre_eV": -2.36, "lower_mark_eV": -4.8, "upper_mark_eV": -0.6}, "Pt 5d": {"electrons_per_atom": 7.6, "centre_eV": -3.75, "lower_mark_eV": -6.0, "upper_mark_eV": -0.3}, "O 2p": {"electrons_per_atom": 4.9, "centre_eV": -2.96, "lower_mark_eV": -5.6, "upper_mark_eV": -1.0}}, "shares_within_0.3_eV_of_the_valence_band_top_percent": {"O 2p": 55, "Pt 5d": 38, "La 5d": 3, "La 4f": 1, "the rest": 2}, "shares_within_0.3_eV_of_the_conduction_band_bottom_percent": {"Pt 5d": 46, "O 2p": 35, "La 5d": 4, "La 4f": 3, "the rest": 13}, "shares_of_the_highest_filled_state_percent": {"O 2p": 56, "Pt 5d": 38, "La 5d": 3, "La 4f": 1, "the rest": 1}, "shares_of_the_lowest_empty_state_percent": {"Pt 5d": 47, "O 2p": 32, "La 4f": 3, "La 5d": 2, "the rest": 16}}, "ground_state": {"method": "r²SCAN", "program": "our DFT code", "energy_above_hull_meV_per_atom": 0, "magnetic_order": "none"}, "run_times": {"this_property": ["Our DFT code, r²SCAN single point with density of states (20 atoms, 100 k-points, 700-point k-mesh for the density of states): 55 s on 16 vCPUs (AMD EPYC)."]}}